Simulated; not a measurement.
{"formula": "C8H6Br2O2", "space_group": "P2_1/c", "property": "relaxed structure and formation energy", "method": {"name": "r²SCAN+rVV10", "program": "dft", "known_error": "On molecular and organic crystals with hydrogen in our tests, none with a Hubbard U, it put 14 formation energies 0.1 eV per atom below their measured enthalpies, and made volumes 5% too small, on average. Its competing phases and elements may have used any of our builds. Put on one zero, their energies agreed within 0.13 meV per atom in nine of ten, but about one magnetic run in fifty ended in another state."}, "notes": ["The hull is built from a list of measured and predicted phases of these elements, in the same method. Most of those were relaxed by a learned potential and then loosely by DFT, which in a few left the potential's cell as it was.", "The formation energy leaves out zero-point energy, which matters with so much hydrogen.", "The cohesive energy is relative to free atoms, and not to free molecules.", "An organic compound can lie far above the hull and still keep, since its bonds change only over high barriers.", "The groups are judged by their atoms' distances, and leave out bonds to metals.", "A label such as C1 counts that element's sites, in the structure's order.", "The formation energy is relative to graphite, H₂ molecules, O₂ molecules and solid Br₂.", "Our list of phases has no other structure of this formula, so none was compared.", "In a crystal of molecules, the gap in r²SCAN+rVV10 was typically 35 to 45% narrower than by G₀W₀ in our tests."], "values": {"formation_energy_eV_per_atom": -0.233, "energy_above_hull_meV_per_atom": 226, "cohesive_energy_eV_per_atom": 4.92, "band_gap_eV": 3.23, "gap_is_direct": false, "least_direct_gap_eV": 3.28, "density_g_per_cm3": 2.28, "volume_Å3_per_atom": 11.89, "magnetic_order": "none", "covalent_groups_of_non_metals_per_formula_unit": {"C8H6Br2O2": 1}, "dimensions_of_bonding": 0, "is_polar": false, "nearest_neighbours_Å": {"H–O": 1.01, "C–H": 1.08, "C–O": 1.23, "C–C": 1.38, "C–Br": 1.95}, "neighbours": {"C1, C2, C3 and C6": "1 H at 1.08 Å and 2 C at 1.38 to 1.40 Å (C–C–C 119 to 122°)", "C4 and C7": "3 C at 1.39 to 1.49 Å", "C5": "1 H at 1.08 Å, 1 C at 1.49 Å and 2 Br at 1.95 and 1.98 Å", "C8": "2 O at 1.23 and 1.32 Å (122° apart) and 1 C at 1.48 Å", "H1, H2, H3, H4 and H5": "1 C at 1.08 Å", "H6": "1 O at 1.01 Å, facing 1 O at 1.58 Å (O–H···O 176°)", "O1": "1 C at 1.23 Å", "O2": "1 H at 1.01 Å and 1 C at 1.32 Å", "Br1 and Br2": "1 C at 1.95 to 1.98 Å"}, "lowest_mixture_of_other_formulas": [{"formula": "(H3O)Br", "space_group": "R3m", "share_of_atoms": 0.556, "formation_energy_eV_per_atom": -0.827, "structure_is_from": "the Materials Project"}, {"formula": "C", "share_of_atoms": 0.444}], "energy_above_that_mixture_meV_per_atom": 226}, "structure": {"cell": {"a": 4.836, "b": 25.358, "c": 8.155, "beta": 121.15}, "sites": [["C", "4e", 0.0233, 0.0799, 0.4422], ["C", "4e", 0.0447, 0.6553, 0.2538], ["C", "4e", 0.0759, 0.6318, 0.1108], ["C", "4e", 0.0811, 0.1281, 0.151], ["C", "4e", 0.0987, 0.1555, 0.9945], ["C", "4e", 0.1475, 0.052, 0.3486], ["C", "4e", 0.1761, 0.075, 0.2018], ["C", "4e", 0.309, 0.0422, 0.1083], ["H", "4e", 0.006, 0.0618, 0.5569], ["H", "4e", 0.1183, 0.6959, 0.2923], ["H", "4e", 0.1751, 0.6542, 0.0399], ["H", "4e", 0.2261, 0.0117, 0.3886], ["H", "4e", 0.2688, 0.1386, 0.9613], ["H", "4e", 0.4968, 0.5249, 0.6164], ["O", "4e", 0.3324, 0.0573, 0.9721], ["O", "4e", 0.3999, 0.5052, 0.6828], ["Br", "4e", 0.2159, 0.2298, 0.0487], ["Br", "4e", 0.3254, 0.6473, 0.744]], "relaxed_in": "r²SCAN+rVV10", "before_relaxation": {"source": "a measured one from the Crystallography Open Database", "space_group": "P2_1/c", "cell": {"a": 4.999, "b": 25.617, "c": 8.183, "beta": 119.54}, "sites": [["C", "4e", 0.0334, 0.0821, 0.4404], ["C", "4e", 0.041, 0.655, 0.257], ["C", "4e", 0.0643, 0.6329, 0.1143], ["C", "4e", 0.0835, 0.1276, 0.148], ["C", "4e", 0.0998, 0.154, 0.9868], ["C", "4e", 0.1569, 0.0547, 0.3499], ["C", "4e", 0.1852, 0.0759, 0.2012], ["C", "4e", 0.3124, 0.043, 0.1104], ["H", "4e", 0.0152, 0.0667, 0.5375], ["H", "4e", 0.1086, 0.689, 0.2926], ["H", "4e", 0.1471, 0.6519, 0.0528], ["H", "4e", 0.2252, 0.0207, 0.3885], ["H", "4e", 0.2504, 0.1356, 0.9645], ["H", "4e", 0.4874, 0.5181, 0.6351], ["O", "4e", 0.3331, 0.0565, 0.9721], ["O", "4e", 0.4086, 0.5025, 0.6883], ["Br", "4e", 0.2166, 0.2266, 0.0373], ["Br", "4e", 0.3048, 0.6477, 0.7365]]}}, "measured": ["Measured at 297 K: a = 4.999 Å, b = 25.617 Å, c = 8.183 Å and β = 119.54° (Lin et al., Acta Crystallographica E, 2012; COD 2233248). The relaxed volume is 6.1% smaller. In the measured cell, the relaxed fractional coordinates put every atom but H within 0.13 Å of its measured place, and every H within 0.26 Å. A measured place of H is often rough, above all where it was found with X-rays, which hardly see H and put it too near the atom that it is bonded to."], "notes_on_the_results": {"notes": ["DFT reaches this structure both by itself and after a learned potential has taken the relaxation's first steps. No distortion of lower symmetry was looked for, except any that an order of spins or orbitals brings, so the crystal may be unstable against one.", "Its volume ends 6% smaller than in the measured structure from which it began. The calculation leaves out thermal and zero-point expansion.", "The strongest bonds, judged by their lengths, form separate C₈H₆O₂Br₂ groups, and the shortest contact between those is H–O at 1.58 Å. Between atoms other than H it is O–O at 2.59 Å.", "No moments survive from a start with parallel spins.", "The band gap is indirect, from a point near k = (0.46, 0, −0.29) to Γ. The least direct gap lies at Γ. Here k is in the reciprocal axes of the conventional cell."]}, "run_times": {"relaxation_and_ground_state": ["The learned potential PET-MAD, first guess at the structure, which DFT may not use (72 atoms): 30 s on 4 vCPUs (AMD EPYC).", "r²SCAN+rVV10 single point, 2 runs (72 atoms, 15 k-points, spin-polarised): 18 to 20 s each on 16 vCPUs (Intel Xeon).", "r²SCAN+rVV10 relaxation, 4 runs (72 atoms): from 19 s (15 k-points, 2 steps) to 42 s (48 k-points, 2 steps) on 16 vCPUs (Intel Xeon), summing to 2.1 min.", "r²SCAN+rVV10 single point with band energies, 2 runs (72 atoms, 15 k-points): 18 s (bands at 22 k-points) and 50 s (bands at 73 k-points) on 16 vCPUs (Intel Xeon).", "Together these used 64 vCPU-minutes."]}}